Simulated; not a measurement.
{"formula": "Rb4Au7Sn2", "space_group": "R-3m", "property": "relaxed structure and formation energy", "method": {"name": "r²SCAN", "program": "dft", "known_error": "On alloys and other crystals with few anions or none in our tests, it missed measured formation enthalpies by 0.05 eV per atom and volumes by 1.5% on average. Its competing phases and elements may have used one too. Put on one zero, their energies agreed within 0.13 meV per atom in nine of ten, but about one magnetic run in fifty ended in another state."}, "notes": ["A learned potential took the relaxation's first steps, and DFT finished it. No distortion of lower symmetry was looked for, except any that an order of spins or orbitals brings, so the crystal may be unstable against one.", "The values with spin–orbit coupling rest on a further run, with no atom moved. All the others leave it out.", "The hull is built from a list of measured and predicted phases of these elements, in the same method. Most of those were relaxed by a learned potential and then loosely by DFT, which in a few left the potential's cell as it was.", "In our tests the cohesive energies of 22 transition metals missed by 0.4 eV per atom on average, and a compound carries its elements' errors in proportion.", "The states at the Fermi level are averaged over about 0.1 eV.", "A label such as Rb1 counts that element's sites, in the structure's order.", "The formation energy is relative to bcc Rb, fcc Au and grey Sn.", "Our list of phases has no other structure of this formula, so none was compared.", "r²SCAN puts grey tin, the reference for Sn, about 0.1 eV per atom too far below white tin, the metal (against the real difference in Mehl et al., arXiv:2010.07168). So a metal's formation energy can be about 0.1 eV too high for each Sn atom, as our fit to measured intermetallics also finds, with a wide scatter. That changes its energy above the hull only where elemental Sn is a competing phase."], "values": {"formation_energy_eV_per_atom": -0.388, "energy_above_hull_meV_per_atom": 0, "cohesive_energy_eV_per_atom": 2.96, "band_gap_eV": 0.0, "states_at_fermi_level_per_eV_per_atom": 0.25, "unenhanced_sommerfeld_coefficient_mJ_per_K2_per_mol_of_atoms": 0.59, "density_g_per_cm3": 8.22, "volume_Å3_per_atom": 30.42, "magnetic_order": "none", "formation_energy_with_spin_orbit_eV_per_atom": -0.379, "band_gap_with_spin_orbit_eV": 0.0, "states_at_fermi_level_with_spin_orbit_per_eV_per_atom": 0.25, "dimensions_of_bonding": 3, "is_polar": false, "nearest_neighbours_Å": {"Au–Sn": 2.62, "Au–Au": 2.76, "Rb–Au": 3.61}, "neighbours": {"Rb1": "9 Au (3 at 3.61 and 6 at 3.99 Å), 4 Rb (1 at 3.74 and 3 at 4.14 Å) and 3 Sn at 4.04 Å [3 more Sn at 4.46 Å]", "Rb2": "12 Au (3 at 3.63, 6 at 3.86 and 3 at 3.99 Å), 4 Rb (1 at 3.74 and 3 at 4.09 Å) and 1 Sn at 3.93 Å", "Au1": "6 Au at 2.76 Å and 6 Rb at 3.99 Å [icosahedron]", "Au2": "1 Sn at 2.62 Å, 3 Au (1 at 2.76 and 2 at 2.78 Å) and 6 Rb at 3.61 to 3.99 Å", "Sn": "3 Au at 2.62 Å, 1 Sn at 2.91 Å and 4 Rb (1 at 3.93 and 3 at 4.04 Å) [3 more Rb at 4.46 Å]"}, "lowest_mixture_of_other_formulas": [{"formula": "Rb4Au8Sn", "space_group": "C2/m", "share_of_atoms": 0.8, "formation_energy_eV_per_atom": -0.366, "structure_is_by_analogy": true}, {"formula": "Rb3AuSn4", "space_group": "Pmmn", "share_of_atoms": 0.123, "formation_energy_eV_per_atom": -0.392, "structure_is_from": "the Materials Project"}, {"formula": "RbAu2Sn2", "space_group": "C2/m", "share_of_atoms": 0.077, "formation_energy_eV_per_atom": -0.301, "structure_is_by_analogy": true}], "energy_above_that_mixture_meV_per_atom": -24}, "measured": ["Measured at an unlisted temperature: a = 6.801 Å and c = 29.090 Å (Zeitschrift für Naturforschung B 36, 833, 1981; COD 7209423). The relaxed volume is 1.8% larger. In the measured cell, the relaxed fractional coordinates put every atom within 0.02 Å of its measured place.", "Measured: volume 29.88 Å³/atom (diffraction)."], "structure": {"cell": {"a": 6.851, "c": 29.184}, "sites": [["Rb", "6c", 0, 0, 0.1877], ["Rb", "6c", 0, 0, 0.3157], ["Au", "3a", 0, 0, 0], ["Au", "18h", 0.1355, 0.8645, 0.077], ["Sn", "6c", 0, 0, 0.4502]], "relaxed_in": "r²SCAN", "before_relaxation": {"source": "a measured one from the Crystallography Open Database", "space_group": "R-3m", "cell": {"a": 6.801, "c": 29.09}, "sites": [["Rb", "6c", 0, 0, 0.1878], ["Rb", "6c", 0, 0, 0.3152], ["Au", "3a", 0, 0, 0], ["Au", "18h", 0.1362, 0.8638, 0.0771], ["Sn", "6c", 0, 0, 0.4507]]}}, "notes_on_the_results": {"notes": ["The relaxed crystal is itself among the listed phases, one from the Materials Project, and the Materials Project or the COD lists a sample in its space group.", "No lower state came from starting with parallel spins."]}, "run_times": {"relaxation_and_ground_state": ["r²SCAN single point, 5 runs (13 atoms): from 11 s (25 k-points, spin-polarised) to 24 s (256 k-points) on 4 vCPUs (AMD EPYC), summing to 82 s.", "r²SCAN relaxation (13 atoms, 108 k-points, 4 steps): 10 s on 16 vCPUs (AMD EPYC).", "r²SCAN single point with band energies (13 atoms, 196 k-points, bands at 90 k-points): 20 s on 16 vCPUs (AMD EPYC).", "r²SCAN single point with density of states (13 atoms, 49 k-points, 392-point k-mesh for the density of states): 10 s on 16 vCPUs (AMD EPYC).", "r²SCAN+SOC single point with density of states (13 atoms, 49 k-points, 392-point k-mesh for the density of states): 27 s on 16 vCPUs (AMD EPYC).", "Together these used 23 vCPU-minutes."]}}